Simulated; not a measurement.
{"formula": "CaPtAl2Si", "space_group": "I4mm", "property": "optical response and colour of a metal", "method": {"name": "r²SCAN", "program": "dft", "known_error": "In our tests on 21 metals, its reflectance near 633 nm missed the measured one by 4 percentage points in the median, but by 19 to 28 in copper, TiN and AuAl₂, and in an earlier test by 38 in VN."}, "notes": ["The spectrum is that of independent particles, without local fields or spin–orbit coupling. The free electrons' damping isn't calculated, but taken as 0.1 eV. The transitions between bands are smeared by 0.1 eV, and their lifetimes, which would smooth peaks and dips, are left out.", "A reflectance is a flat surface's at normal incidence, and the colour is that of its mirror reflection in daylight. They and ε are means over polarisations. The film is free-standing and has that mean ε, and the sunlight is AM1.5G. The sphere is far smaller than the wavelength, and a value for a range is a mean over photon energy.", "The lowest plasmon is taken as the first energy at which ε₁ rises through zero with an ε₂ under 2, or under 5 if that zero is sharp. The strongest peak of energy loss can lie far higher. Over 8 eV ε₁ often grazes zero, so the plasmon can be many eV wide, and another zero could have counted. Its energy hasn't been tested against measurement."], "values": {"unscreened_plasma_energy_of_free_electrons_eV": 4.7, "least_unscreened_plasma_energy_over_polarisations_eV": 4.01, "polarisation_of_plasmon_and_onset": "across c", "lowest_plasmon_eV": 15.73, "interband_onset_eV": null, "reflectance_percent": {"450 nm": 56, "550 nm": 54, "633 nm": 50, "650 nm": 49}, "permittivity_at_633_nm": {"ε1": 12, "ε2": 22}, "interband_ε2": {"0.5 eV": 12, "0.75 eV": 9.8, "1 eV": 9.7, "1.25 eV": 16, "1.5 eV": 12, "2 eV": 22, "3 eV": 16, "5 eV": 7.6}, "colour_CIELAB": {"L*": 78, "a*": -2, "b*": -2, "C*": 3}, "sunlight_absorbed_by_an_opaque_piece_percent": 48, "daylight_through_a_10_nm_film_percent": 18, "width_of_hyperbolic_range_eV": 0.0, "absorption_of_a_small_sphere_in_water_um2_per_um3": {"400 to 700 nm": 12, "700 to 1350 nm": 6.7}, "mean_interband_ε2_from_800_to_2500_nm": 12}, "structure": {"cell": {"a": 4.094, "c": 11.035}, "sites": [["Ca", "2a", 0, 0, 0], ["Pt", "2a", 0, 0, 0.3754], ["Al", "4b", 0, 0.5, 0.247], ["Si", "2a", 0, 0, 0.5967]], "relaxed_in": "r²SCAN", "starting_structure": "a guess, made by putting other elements into another crystal's structure, and relaxing or resizing it with learned potentials"}, "ground_state": {"method": "r²SCAN", "program": "dft", "energy_above_hull_meV_per_atom": 0, "magnetic_order": "none"}, "notes_on_the_results": {"notes": ["The free electrons' plasma energy is 4.70 eV (5.0 across c and 4.0 along c). The plasmon is given for light polarised across c, where the crystal conducts best. That polarisation's ε₁ first rises through zero at 1.08 eV, but with an ε₂ of 11 that is too damped to count as a plasmon. The lowest zero that is sharp, or has little loss, is the plasmon at 15.73 eV.", "Up to 8 eV, the mean ε₂ of the transitions between bands has a local peak of 25 at 2.3 eV. For light polarised across c, the ε₂ of the transitions between bands is already over 1 at 0.3 eV, the lowest energy that is looked at, so no onset is given. A clear window, in which it stays under 1 just above the plasmon, is looked for only where the plasmon lies under 5 eV.", "At 633 nm, depending on the polarisation, it reflects 49% across c and 53% along c, a contrast of 4 points.", "Between 0.5 and 5 eV, a small sphere of it in water absorbs with its most prominent peak at 1.00 eV, where its cross-section for each volume is 8.4 μm² per μm³ and ε is −3.7 + 11i for the polarisation that absorbs most. By 5 eV that cross-section has risen further, to 67. The sphere's plasmon needs ε₁ near −3.5 and a small ε₂.", "From 2.52 eV to 2.93 eV, ε₁ is negative for one polarisation and positive for another, and that is the widest of several such stretches. But to count as hyperbolic it has to be larger in size than ε₂ in both, and no such range is 0.05 eV wide. Within that stretch it comes nearest at 2.72 eV, where ε is −3.7 + 20i across c and 1.8 + 20i along c."]}, "run_times": {"this_property": ["r²SCAN single point with independent-particle optics (5 atoms, 800 k-points, 38 empty bands): 6.3 min on 4 vCPUs (AMD EPYC)."]}}